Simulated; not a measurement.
{"formula": "CH6N5NaO3", "space_group": "C2/c", "property": "refractive index and optical absorption", "method": {"name": "r²SCAN+rVV10 by independent particles, moved to HSE06's gap, without excitons, local fields, phonons or spin–orbit coupling", "program": "dft", "known_error": "In our tests on 54 crystals with direct gaps over 1.2 eV, it missed the refractive index measured below the gap by 3% on average, while Abbe numbers were about a quarter too high, and absorption near the edge was often only half the measured."}, "notes": ["Local fields, which are strong in a molecule or a molecular ion, would lower the index most along its bonds, and can halve the birefringence, though they hardly changed a carbonate's.", "Coordinates of k are in the reciprocal axes of the conventional cell.", "The remaining notes are on the crystal's structure and ground state.", "The gap in r²SCAN+rVV10 is typically 20 to 30% too narrow, by our tests."], "values": {"refractive_index_at_long_wavelengths": 1.6, "electronic_permittivity": 2.56, "refractive_index_at_589_nm": 1.62, "refractive_index_at_589_nm_by_polarisation": {"along c": 1.43, "along b": 1.69, "perpendicular to the bc plane": 1.73}, "birefringence_at_long_wavelengths": 0.283, "birefringence_at_589_nm": 0.306, "abbe_number": 37, "onset_of_direct_absorption_at_1_per_μm_eV": 5.04, "onset_above_band_gap_eV": 0.03, "onset_of_direct_absorption_at_10_per_μm_eV": 5.37, "direct_absorption_at_589_nm_per_μm": 0, "efficiency_of_an_ideal_solar_cell_0.5_μm_thick_by_direct_absorption_percent": 0.0}, "structure": {"cell": {"a": 8.427, "b": 22.648, "c": 6.99, "beta": 114.66}, "sites": [["Na", "4a", 0, 0, 0], ["Na", "4e", 0, 0.168, 0.25], ["C", "8f", 0.0312, 0.3047, 0.5253], ["O", "8f", 0.0011, 0.106, 0.5145], ["O", "8f", 0.2076, 0.0023, 0.8545], ["O", "8f", 0.2272, 0.1713, 0.8707], ["N", "8f", 0.014, 0.2448, 0.5201], ["N", "8f", 0.045, 0.3976, 0.0275], ["N", "8f", 0.1055, 0.342, 0.049], ["N", "8f", 0.1237, 0.3935, 0.5571], ["N", "8f", 0.1768, 0.3367, 0.5923], ["H", "8f", 0.0987, 0.1216, 0.9644], ["H", "8f", 0.1003, 0.1201, 0.6392], ["H", "8f", 0.1008, 0.2307, 0.9789], ["H", "8f", 0.1169, 0.2237, 0.6359], ["H", "8f", 0.2015, 0.4677, 0.1023], ["H", "8f", 0.2319, 0.4641, 0.6131]], "relaxed_in": "r²SCAN+rVV10", "starting_structure": "a calculated one from the Materials Cloud three-dimensional crystals database, as copied in the data set Massive Atomic Diversity"}, "ground_state": {"method": "r²SCAN+rVV10", "program": "dft", "energy_above_hull_meV_per_atom": 246, "magnetic_order": "none"}, "notes_on_the_results": {"notes": ["Every transition is moved up by 1.08 eV, which makes the least direct gap 5.02 eV, as in HSE06. That is also its band gap, to within 0.02 eV.", "The transition across r²SCAN+rVV10's least direct gap, at the zone-boundary point k = (0, 1, 0), is weak: its Kane energy 2|p|²/m is 0.12 eV, as a mean over polarisations. The first transition at that point whose mean Kane energy is 1 eV or more lies 0.39 eV higher.", "Some polarisation reaches 1 per μm at 5.02 eV, and at 5.25 eV all of them do, a spread of 0.23 eV. The first polarisation lies along b and the last at 14° from c, 90° apart.", "Up to 12 eV, the mean ε₂, smoothed by 0.1 eV, has peaks of 2.6 at 5.6 eV, 3.0 at 7.0 eV, 1.8 at 8.2 eV and 1.3 at 9.3 eV.", "The onsets share the error of HSE06's gap. In our tests on crystals other than halides to which it gave 4 to 6 eV, HSE06 missed 14 measured band gaps by 0.4 eV on average, nearly always too narrow, and 28 edges of absorption by as much, either way."]}, "run_times": {"this_property": ["HSE06 single point with band energies (64 atoms, 12 k-points, bands at 4 k-points): 24 s on 32 vCPUs (AMD EPYC).", "r²SCAN+rVV10 single point with independent-particle optics (64 atoms, 32 k-points, 274 bands, k·p interpolation between the k-points): 57 s on 16 vCPUs (AMD EPYC).", "r²SCAN+rVV10 single point with independent-particle optics (64 atoms, 32 k-points, 1 k-point for the optics, 95 empty bands): 35 s on 16 vCPUs (AMD EPYC).", "Together these used 37 vCPU-minutes."]}}